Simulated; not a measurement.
{"formula": "MnPtGa", "space_group": "P-6m2", "property": "orbital make-up of the electronic states", "method": {"name": "r²SCAN, with Löwdin's projections of the states", "program": "our DFT code", "known_error": "In our tests on 61 crystals, our DFT code and VASP agreed within 0.05 eV on a centre and 1 point on a share nine times in ten, but another choice of orbitals often changes a share by 10 to 60% of itself, and typically moves a centre by 0.1 eV, or by 0.3 for an early metal's d and 0.7 for a metal's p."}, "notes": ["Our DFT code projects the states on free atoms' orbitals, made orthogonal by Löwdin's method, and our own script averages over energy, so counts and shares are approximate.", "A shell's centre is the mean energy of the middle 80% of its filled states, over all its element's atoms, and its marks are the means around their 10% and 90% points. Its count includes its share of the bonds, so a formally empty shell has one too.", "Energies are from the Fermi level, and states are counted down to −12 eV, or −17 for Ga 4s and Ga 4p. A shell may have gaps between its marks, so its centre is a mean and needn't be a level. Weight in a distant band can pull a mark far out, and the centre too.", "Densities of states are of both spins, and are converged to about 5%, except beside narrow peaks and in dips. Those at the Fermi level are averaged over about 0.1 eV, so beside a steep edge they take in its tail.", "The rest of the states lies in shells that aren't named, such as most elements' outer s, or in no orbital, as between the atoms. Most metals' empty p shells aren't projected on, so their neighbours' counts and shares take in part of that weight.", "These states are calculated without spin–orbit coupling, which would split Pt 5d.", "The remaining notes are on the crystal's structure and ground state.", "r²SCAN can give a metal moments that are too large, or that the real one lacks, and can choose the wrong order.", "r²SCAN's large moments on Mn made several metals' volumes over 5% too large in our tests."], "structure": {"cell": {"a": 4.298, "c": 2.861}, "sites": [["Mn", "1a", 0, 0, 0], ["Pt", "1d", "1/3", "2/3", 0.5], ["Ga", "1f", "2/3", "1/3", 0.5]], "relaxed_in": "r²SCAN", "starting_structure": "a calculated one from the Alexandria database"}, "values": {"filled_shells": {"Mn 3d": {"electrons_per_atom": 5.5, "centre_eV": -3.26, "lower_mark_eV": -5.1, "upper_mark_eV": -1.5}, "Pt 5d": {"electrons_per_atom": 9.0, "centre_eV": -3.92, "lower_mark_eV": -5.7, "upper_mark_eV": -2.0}, "Ga 4s": {"electrons_per_atom": 1.3, "centre_eV": -7.23, "lower_mark_eV": -9.9, "upper_mark_eV": -1.8}, "Ga 4p": {"electrons_per_atom": 2.5, "centre_eV": -4.05, "lower_mark_eV": -7.7, "upper_mark_eV": -0.8}}, "states_at_the_fermi_level_per_eV_per_atom": 0.37, "mean_states_per_eV_per_atom_in_ranges_from_the_fermi_level": {"−1.5 to 0 eV": 0.4, "−0.3 to 0 eV": 0.37, "0 to 0.3 eV": 0.38, "0 to 1.5 eV": 0.45}, "shares_at_the_fermi_level_percent": {"Mn 3d": 30, "Ga 4p": 27, "Pt 5d": 24, "Ga 4s": 6, "the rest": 13}, "states_at_the_fermi_level_per_eV_per_atom_of_its_element": {"Mn 3d": 0.33, "Pt 5d": 0.27, "Ga 4s": 0.068, "Ga 4p": 0.3}}, "ground_state": {"method": "r²SCAN", "program": "our DFT code", "energy_above_hull_meV_per_atom": 73, "magnetic_order": "ferromagnetic"}, "notes_on_the_results": {"notes": ["Within 1.5 eV of the Fermi level the density of states, per eV and atom and averaged over about 0.1 eV, is highest (0.65) at the upper end of that range. Within 1.5 eV of the Fermi level it is lowest (0.33) at −0.45 eV.", "The remaining notes are on the crystal's structure and ground state.", "The crystal lies 73 meV per atom above another structure of this formula, a measured one (COD 1523336) in space group P6_3/mmc."]}, "run_times": {"this_property": ["Our DFT code, r²SCAN single point with density of states (3 atoms, 1,200 k-points, 7,452-point k-mesh for the density of states, spin-polarised): 92 s on 4 vCPUs (Intel Xeon)."]}}